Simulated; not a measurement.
{"formula": "CoTiV4O12", "space_group": "C2", "property": "effective masses", "method": {"name": "r²SCAN+U without spin–orbit coupling or phonons, as the bare bands' conductivity masses, averaged over each edge's carriers at 300 K", "program": "The DFT code and BoltzTraP2 26.3.1"}, "notes": ["A carrier's mass is the harmonic mean over directions.", "The distance to the next band is the least at one k-point, among the states within 0.1 eV of the edge.", "A density-of-states mass is that of one band with both spins which would hold as many carriers.", "The moments are held in their order, which a real crystal may have lost at 300 K. Another order, even of nearly the same energy, can halve or double a heavy mass.", "These masses can depend strongly on the U, and with the same U two codes differed by a quarter in one of our tests. Real carriers in such a crystal may hop as small polarons, which are left out.", "Coordinates of k are in the reciprocal axes of the conventional cell.", "The remaining notes are on the crystal's structure and ground state.", "In our tests on oxides, the gap in r²SCAN with a U missed measured ones by 0.5 eV on average, and was about as often too wide as too narrow.", "r²SCAN+U can choose the wrong magnetic order, or give one to a crystal that really has none."], "caution": "Some of these results are doubtful; see the notes after them.", "structure": {"cell": {"a": 10.45, "b": 8.943, "c": 5.51, "beta": 109.31}, "sites": [["Co", "2a", 0, -0.0037, 0], ["Ti", "2b", 0, 0.1627, 0.5], ["V", "4c", 0.2137, 0.6853, 0.0438], ["V", "4c", 0.2193, 0.4776, 0.5703], ["O", "4c", 0.1023, 0.019, 0.3913], ["O", "4c", 0.1117, 0.1629, 0.869], ["O", "4c", 0.1284, 0.3209, 0.4683], ["O", "4c", 0.1471, 0.6183, 0.7357], ["O", "4c", 0.16, 0.5848, 0.25], ["O", "4c", 0.177, 0.8722, 0.0672]], "relaxed_in": "r²SCAN+U (U = 2.3 eV on Co, 1.4 eV on Ti and 1 eV on V)", "starting_structure": "a calculated one from the Alexandria database"}, "values": {"electron_mass_mₑ": 3.4, "electron_masses_by_direction_mₑ": {"at 16° from [10−1]": 2.8, "along b": 3.7, "at 20° from [101]": 4.0}, "electron_density_of_states_mass_mₑ": 2.6, "effective_density_of_conduction_states_at_300_K_per_cm3": 1e+20, "conduction_bottom_at": "zone-boundary point k = (0, 0, 0.5)", "distance_to_the_next_conduction_band_of_its_spin_eV": 0.07, "distance_to_the_conduction_bottom_of_the_other_spin_eV": 0.36, "hole_mass_mₑ": 9.5, "hole_masses_by_direction_mₑ": {"along b": 4.7, "at 5° from a": 15, "at 5° from the normal to the ab plane": 27}, "hole_density_of_states_mass_mₑ": 7.3, "effective_density_of_valence_states_at_300_K_per_cm3": 5e+20, "valence_top_at": "near k = (0.12, 0, −0.37)", "distance_to_the_next_valence_band_of_its_spin_eV": 0.0, "distance_to_the_valence_top_of_the_other_spin_eV": 1.13}, "ground_state": {"method": "r²SCAN+U", "program": "dft", "energy_above_hull_meV_per_atom": 59, "magnetic_order": "ferrimagnetic", "kind_of_order_is_decided_in_this_method": false}, "notes_on_the_results": {"notes": ["The valence band comes within 0.02 eV of its top at the zone-boundary point k = (0, 0, 0.5) too.", "The gap of these bands, 1.18 eV, is well under HSE06's, 2.47, but HSE06 can overstate the gaps of such compounds, so either may be the nearer.", "The remaining notes are on the crystal's structure and ground state.", "The magnetic order is undecided, since the lowest states are too close to rank with confidence."], "on_the_method": {"known_error": "We have no test on magnets or on bands as narrow as its electrons' and holes', whose masses depend strongly on the functional and the U, and whose real carriers often hop as small polarons."}}, "run_times": {"this_property": ["r²SCAN+U single point with band energies, 6 runs (18 atoms, 168 k-points, spin-polarised): from 23 s (bands at 2 k-points) to 1.9 min (bands at 320 k-points) on 16 vCPUs (AMD EPYC), summing to 6.7 min.", "BoltzTraP2, band interpolation and Boltzmann transport (18 atoms, 7 bands, 393 irreducible k-points): 10 s on 4 vCPUs (AMD EPYC).", "Together these used 1.8 vCPU-hours."]}}